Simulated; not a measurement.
{"formula": "Zr2VCo2", "space_group": "Immm", "property": "Bader charges", "method": {"name": "r²SCAN, with Bader's analysis of the density", "program": "our DFT code", "known_error": "In our tests on over 100 crystals, our DFT code's and VASP's mean charges of an element differed by 0.01 e in the median, and by about 0.3 e at most, in perchlorates, where our DFT code's match a calculation with all the electrons."}, "notes": ["A Bader charge is not an oxidation state: in a salt it's usually smaller, and in an alloy it also counts how the atoms share the space.", "Our own script averages the atoms' charges, and gives any maximum of the density on a bond between two like atoms of a non-metal or metalloid to those atoms.", "Electrons between the atoms, as in an electride, count as an atom's unless the density has a maximum there.", "The remaining notes are on the crystal's structure and ground state.", "r²SCAN puts the magnetic metals Cr, Fe and Co too low in energy beside many of their compounds, so one that has been made can seem unstable, most of all where that element is among its competing phases."], "structure": {"cell": {"a": 3.669, "b": 5.23, "c": 8.211}, "sites": [["Zr", "4i", 0, 0, 0.2992], ["V", "2b", 0, 0.5, 0.5], ["Co", "4g", 0, 0.2592, 0]], "relaxed_in": "r²SCAN", "starting_structure": "a calculated one from the Alexandria database"}, "values": {"mean_charges_e": {"Zr": 1.37, "V": 0.38, "Co": -1.56}, "mean_basin_volumes_Å3": {"Zr": 14.9, "V": 13.4, "Co": 17.8}}, "ground_state": {"method": "r²SCAN", "program": "our DFT code", "energy_above_hull_meV_per_atom": 68, "magnetic_order": "none"}, "run_times": {"this_property": ["Our DFT code, r²SCAN single point with Bader charges (5 atoms, 1,080 k-points): 26 s on 4 vCPUs (AMD EPYC)."]}}